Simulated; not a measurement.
{"formula": "Li6HgI8", "space_group": "Fm-3m", "property": "effective masses", "method": {"name": "r²SCAN+rVV10 without spin–orbit coupling or phonons, as the bare bands' conductivity masses, averaged over each edge's carriers at 300 K", "program": "The DFT code and BoltzTraP2 26.3.1", "known_error": "In our tests against HSE06 with spin–orbit coupling, r²SCAN's mean masses were 8% off for the electrons of 12 semiconductors and 13% off for the holes of nine, which were mostly too light."}, "notes": ["The distance to the next band is the least at one k-point, among the states within 0.1 eV of the edge.", "Spin–orbit coupling on its heavy atoms can change the masses markedly.", "Spin–orbit coupling splits a degenerate valence top, and in our tests on nine cubic crystals made the holes' density-of-states mass 1.8 times lighter.", "The remaining notes are on the crystal's structure and ground state.", "The gap of a halide in r²SCAN+rVV10 is typically 25 to 35% too narrow, by our tests.", "With spin–orbit coupling a gap in r²SCAN+rVV10 is usually too narrow, so it needn't be nearer the real one than the gap without."], "structure": {"cell": {"a": 11.969}, "sites": [["Li", "24d", 0, 0.25, 0.25], ["Hg", "4a", 0, 0, 0], ["I", "8c", 0.25, 0.25, 0.25], ["I", "24e", 0.252, 0, 0]], "relaxed_in": "r²SCAN+rVV10", "starting_structure": "a calculated one from the Open Quantum Materials Database"}, "values": {"electron_mass_mₑ": 0.31, "electron_density_of_states_mass_mₑ": 0.3, "effective_density_of_conduction_states_at_300_K_per_cm3": 4.1e+18, "conduction_bottom_at": "Γ", "distance_to_the_next_conduction_band_eV": 3.25, "hole_mass_mₑ": 1.4, "hole_density_of_states_mass_mₑ": 4.4, "effective_density_of_valence_states_at_300_K_per_cm3": 2.3e+20, "valence_top_at": "Γ", "distance_to_the_next_valence_band_eV": 0.0}, "ground_state": {"method": "r²SCAN+rVV10", "program": "dft", "energy_above_hull_meV_per_atom": 13, "magnetic_order": "none"}, "notes_on_the_results": {"notes": ["Two bands meet at the valence top, to within 5 meV."]}, "run_times": {"this_property": ["r²SCAN+rVV10 single point with band energies, 2 runs (15 atoms, 3×3×3 k-mesh): 11 s (bands at 1 k-point) and 17 s (bands at 10 k-points) on 4 vCPUs (Intel Xeon).", "r²SCAN+rVV10 single point with band energies, 5 runs (15 atoms, 3×3×3 k-mesh): from 12 s (bands at 63 k-points) to 48 s (bands at 320 k-points) on 16 vCPUs (Intel Xeon), summing to 2.6 min.", "BoltzTraP2, band interpolation and Boltzmann transport (15 atoms, 6 bands, 287 irreducible k-points): 5 s on 4 vCPUs (AMD EPYC).", "Together these used 45 vCPU-minutes."]}}